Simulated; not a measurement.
{"formula": "Ti5In4", "space_group": "I4/mmm", "property": "a calculation that gave no result", "of": {"calculation": "magnetocrystalline anisotropy", "settings": {"functional": "r2SCAN", "self-consistent": false}}, "method": {"name": "magnetocrystalline anisotropy, for the crystal as relaxed in r²SCAN", "program": "dft"}, "caution": "The crystal's structure or ground state is in some doubt; see the notes after the results.", "structure": {"cell": {"a": 10.171, "c": 3.318}, "sites": [["Ti", "2a", 0, 0, 0], ["Ti", "8i", 0.3422, 0, 0], ["In", "8h", 0.333, 0.333, 0]], "relaxed_in": "r²SCAN", "starting_structure": "a calculated one from the Alexandria database"}, "ground_state": {"method": "r²SCAN", "program": "dft", "energy_above_hull_meV_per_atom": 76, "magnetic_order": "antiferromagnetic"}, "notes_on_the_results": {"notes": ["The anisotropy is not settled, since the spins' response to spin–orbit coupling comes out unstable. An unstable response may be the method's fault, or the calculated collinear order may be no minimum.", "The remaining notes are on the crystal's structure and ground state.", "DFT often gives a metal weak moments that the real one lacks, so this one's may not be real.", "In its magnetic order, a distortion strains the crystal by up to 0.7% and shifts atoms by up to 0.04 Å, which is averaged out in the structure that is given."]}, "run_times": {"this_calculation": ["r²SCAN single point with force-theorem magnetic anisotropy, stopped by an error, 3 runs (18 atoms, 147 k-points, spin-polarised): 1.9 to 2.9 min each on 16 vCPUs (AMD EPYC), summing to 6.7 min."]}}